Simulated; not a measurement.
{"formula": "La2Rh3PdSb4", "space_group": "P-4m2", "property": "electric field gradients and quadrupole couplings", "method": {"name": "r²SCAN", "program": "our DFT code", "known_error": "In our tests on 74 crystals, 83 quadrupole couplings of various elements lay typically 10% from the measured ones, and within 25% four times in five, though small ones can be far off."}, "notes": ["The gradients are for atoms at rest. Vzz is the tensor's principal value of largest size. A coupling is the size of eQVzz/h, for the isotope's tabulated quadrupole moment Q (Stone, IAEA, INDC(NDS)-0833, 2021). A site's number counts its element's sites in the structure's order.", "Spin–orbit coupling is left out, which can move the gradients at and beside Sb. In our tests it moved some heavy elements' by next to nothing, and Bi's in Bi₂Se₃ by over half.", "The gradient at Pd is what is left of large parts that cancel. In our repeats of gradients over 0.3 × 10²¹ V/m² that passed our other checks, our DFT code's and VASP's sizes differed by over a quarter at 3 of 36 sites of Pd and 12 of 55 of Pt."], "caution": "Some of these results are doubtful; see the notes after them.", "structure": {"cell": {"a": 4.622, "c": 10.321}, "sites": [["La", "2g", 0, 0.5, 0.2472], ["Rh", "1a", 0, 0, 0], ["Rh", "2g", 0, 0.5, 0.6176], ["Pd", "1b", 0.5, 0.5, 0], ["Sb", "1c", 0.5, 0.5, 0.5], ["Sb", "1d", 0, 0, 0.5], ["Sb", "2g", 0, 0.5, 0.8691]], "relaxed_in": "r²SCAN", "starting_structure": "a calculated one from the Alexandria database"}, "values": {"sites": {"La": {"Vzz_1e21_V_per_m2": -1.32, "asymmetry": 0.6, "isotope": "139La", "quadrupole_coupling_size_MHz": 6.57, "highest_NQR_line_MHz": 1.35}, "Rh1": {"Vzz_1e21_V_per_m2": -2.22, "asymmetry": 0.0}, "Rh2": {"Vzz_1e21_V_per_m2": -3.31, "asymmetry": 0.08}, "Pd": {"Vzz_1e21_V_per_m2": 0.4, "asymmetry": 0.0, "isotope": "105Pd", "quadrupole_coupling_size_MHz": 6.33, "highest_NQR_line_MHz": 1.9}, "Sb1": {"Vzz_1e21_V_per_m2": -14.8, "asymmetry": 0.0, "Vzz_axis": "along c", "isotope": "121Sb", "quadrupole_coupling_size_MHz": 194, "highest_NQR_line_MHz": 58.1}, "Sb2": {"Vzz_1e21_V_per_m2": -15.0, "asymmetry": 0.0, "Vzz_axis": "along c", "isotope": "121Sb", "quadrupole_coupling_size_MHz": 197, "highest_NQR_line_MHz": 59.1}, "Sb3": {"Vzz_1e21_V_per_m2": 2.64, "asymmetry": 0.86, "Vzz_axis": "at right angles to c", "isotope": "121Sb", "quadrupole_coupling_size_MHz": 34.6, "highest_NQR_line_MHz": 9.36}}}, "ground_state": {"method": "r²SCAN", "program": "our DFT code", "energy_above_hull_meV_per_atom": 11, "magnetic_order": "none"}, "notes_on_the_results": {"notes": ["By Löwdin's projections, Sb1's p orbital along the axis of Vzz holds 1.25 electrons, and the two across it 1.06 each on average; Sb2's p orbital along the axis of Vzz holds 1.25 electrons, and the two across it 1.06 each on average; Sb3's p orbital along the axis of Vzz holds 1.19 electrons, and the two across it 1.16 each on average. These counts move charge from anions to cations, so they compare only between sites with like neighbours, and to about 0.03 electron. In our tests an imbalance of under 0.2 electron followed the gradient poorly.", "At La, Rh1, Rh2 and Pd, a coarser mesh of k-points may change the gradient by up to a quarter, or by 0.04 × 10²¹ V/m² where it is small.", "Where the asymmetry is near 1, Vzz's sign and axis say little."]}, "run_times": {"this_property": ["Our DFT code, r²SCAN single point with electric field gradients, 2 runs (10 atoms): 23 s (968 k-points) and 27 s (1,800 k-points) on 16 vCPUs (AMD EPYC).", "Our DFT code, r²SCAN single point (10 atoms, 384 k-points): 45 s on 4 vCPUs (AMD EPYC).", "Together these used 16 vCPU-minutes."]}}